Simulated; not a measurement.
{"formula": "Ba2YbTaO6", "space_group": "Fm-3m", "property": "relaxed structure and ground state", "method": {"name": "RPBE", "program": "dft", "in_general": "The crystal is relaxed with density functional theory in a plane-wave PAW code, using RPBE, a GGA functional, with spin. DFT starts from a learned potential's guess (PET-MAD or PET-OMat) where that lies near the starting structure, and from the starting structure too where the guess goes far. A few collinear magnetic orders are tried wherever a moment survives, and the relaxation keeps the starting symmetry unless such an order lowers it. All this is at 0 K, for perfectly ordered crystals, without zero-point energy, spin–orbit coupling, a Hubbard U or long-range dispersion forces.", "caveats": ["The ground state's runs didn't search the filling of the open d or f shell, so a state of lower energy, perhaps with a gap, may have been missed."]}, "notes": ["Yb's 4f electrons are in the valence. Functionals often place such levels poorly, and we haven't tested RPBE on them."], "structure": {"cell": {"a": 8.549}, "sites": [["Ba", "8c", 0.25, 0.25, 0.25], ["Yb", "4a", 0, 0, 0], ["Ta", "4b", 0.5, 0.5, 0.5], ["O", "24e", 0.2636, 0, 0]], "relaxed_in": "RPBE", "starting_structure": "a measured one from the Crystallography Open Database", "before_relaxation": {"space_group": "Fm-3m", "cell": {"a": 8.39}, "sites": [["Ba", "8c", 0.25, 0.25, 0.25], ["Yb", "4a", 0, 0, 0], ["Ta", "4b", 0.5, 0.5, 0.5], ["O", "24e", 0.263, 0, 0]]}}, "values": {"volume_Å3_per_atom": 15.62, "density_g_per_cm3": 7.7, "formation_energy_eV_per_atom": -2.825, "band_gap_eV": 0.0, "magnetic_order": "ferromagnetic", "net_spin_moment_μB_per_formula_unit": 1.0, "largest_atomic_spin_moment_μB": 0.83}, "measured": ["Measured at an unlisted temperature: a = 8.390 Å (Taira and Hinatsu, Journal of Solid State Chemistry 150, 31, 2000; COD 1522005). The relaxed volume is 5.8% larger. In the measured cell, the relaxed fractional coordinates put every atom within 0.01 Å of its measured place."], "notes_on_the_results": {"notes": ["Relaxed Ba₂YbTaO₆: space group Fm-3m, 10 atoms in the primitive cell, 15.62 Å³ per atom, 7.70 g/cm³", "Neighbours: Ba has 12 O at 3.02 Å [BaO₁₂ cuboctahedron]. Yb has 6 O at 2.25 Å [YbO₆ octahedron]. Ta has 6 O at 2.02 Å [TaO₆ octahedron]. O has 1 Ta at 2.02 Å, 1 Yb at 2.25 Å and 4 Ba at 3.02 Å. The shortest Ba–Yb distance is 3.70 Å and Ba–Ta 3.70 Å.", "Formation energy: −2.825 eV per atom, from bcc Ba (space group Im-3m), fcc Yb (space group Fm-3m), bcc Ta (space group Im-3m) and O₂ molecules.", "Magnetism: ferromagnetic, with a net moment of 1.00 μB per formula unit (μ₀M = 0.075 T). The moments within atomic spheres, whose radii are about 0.4 of each atom's shortest bond and so grow with it, are Yb 0.83 μB.", "This is the lowest state found from six collinear starts. On the structure relaxed from parallel spins, rougher runs with fewer k-points give the states these energies in meV per Yb, by the share of Yb–Yb pairs that are opposed: parallel, 0; half at 6.04 Å, +4.8; no moments, +183. With each relaxed and with the full k-points, the best other state lies 4.7 meV per Yb higher.", "This order strains the crystal by up to 0.3%, which is averaged out in the structure above.", "Band gap (RPBE): none, so it is a metal. The density of states at the Fermi level, averaged over about 0.1 eV, is 0.54 per eV per atom. Its spin polarisation is 100%, in favour of the minority spin. It is a half-metal: the majority spin has a gap of 3.44 eV, with the Fermi level 0.28 eV above the gap's lower edge."]}, "run_times": {"this_calculation": ["RPBE single point, 21 runs: from 1 s (10 atoms, 5×5×5 k-mesh, light settings) to 3.8 min (20 atoms, 64 k-points, spin-polarised, light settings) on 4 vCPUs, summing to 16 min.", "RPBE single point, 2 runs (20 atoms, spin-polarised): 53 s (64 k-points, light settings) and 96 s (256 k-points) on 16 vCPUs.", "RPBE relaxation, 3 runs (10 atoms, spin-polarised): from 23 s (6×6×6 k-mesh, 4 steps) to 77 s (7×7×7 k-mesh, 5 steps) on 4 vCPUs, summing to 2.4 min.", "RPBE relaxation, 4 runs (spin-polarised): from 24 s (10 atoms, 8×8×8 k-mesh, 2 steps) to 11 min (20 atoms, 256 k-points, 7 steps) on 16 vCPUs, summing to 13 min.", "RPBE relaxation (20 atoms, 256 k-points, spin-polarised, 4 steps): 11 min on 32 vCPUs (Intel Xeon).", "RPBE single point with band energies (10 atoms, 8×8×8 k-mesh, bands at 162 k-points, spin-polarised): 30 s on 16 vCPUs (Intel Xeon).", "RPBE single point with band energies (10 atoms, 8×8×8 k-mesh, bands at 3 k-points, spin-polarised): 65 s on 4 vCPUs (Intel Xeon).", "Together these used 11 vCPU-hours."]}}